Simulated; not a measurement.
{"formula": "RbInSnBr6", "space_group": "P312", "property": "relaxed structure and formation energy", "method": {"name": "r²SCAN+rVV10", "program": "dft"}, "notes": ["A learned potential took the relaxation's first steps, and DFT finished it. No distortion of lower symmetry was looked for, except any that an order of spins or orbitals brings, so the crystal may be unstable against one.", "The values with spin–orbit coupling rest on a further run, with no atom moved. All the others leave it out.", "The hull is built from a list of measured and predicted phases of these elements, in the same method. Most of those were relaxed by a learned potential and then loosely by DFT, which in a few left the potential's cell as it was.", "The formation energy is relative to bcc Rb, fcc In, grey Sn and solid Br₂.", "Our list of phases has no other structure of this formula, so none was compared.", "The gap of a halide in r²SCAN+rVV10 is typically 25 to 35% too narrow, by our tests."], "structure": {"cell": {"a": 7.408, "c": 7.058}, "sites": [["Rb", "1a", 0, 0, 0], ["In", "1d", "1/3", "2/3", 0.5], ["Sn", "1f", "2/3", "1/3", 0.5], ["Br", "6l", 0.029, 0.3857, 0.2743]], "relaxed_in": "r²SCAN+rVV10", "before_relaxation": {"source": "a calculated one from the Alexandria database", "space_group": "P312", "cell": {"a": 7.515, "c": 7.497}, "sites": [["Rb", "1a", 0, 0, 0], ["In", "1d", "1/3", "2/3", 0.5], ["Sn", "1f", "2/3", "1/3", 0.5], ["Br", "6l", 0.0285, 0.3844, 0.2861]]}}, "values": {"formation_energy_eV_per_atom": -1.143, "energy_above_hull_meV_per_atom": 53, "cohesive_energy_eV_per_atom": 2.9, "band_gap_eV": 2.21, "gap_is_direct": false, "least_direct_gap_eV": 2.57, "density_g_per_cm3": 3.95, "volume_Å3_per_atom": 37.27, "magnetic_order": "none", "formation_energy_with_spin_orbit_eV_per_atom": -1.137, "band_gap_with_spin_orbit_eV": 2.17, "least_direct_gap_with_spin_orbit_eV": 2.53, "dimensions_of_bonding": 3, "is_polar": false, "nearest_neighbours_Å": {"In–Br": 2.69, "Sn–Br": 2.98, "Rb–Br": 3.37}, "neighbours": {"Rb": "6 Br at 3.37 Å [RbBr₆ octahedron, angles 85 to 94°]", "In": "6 Br at 2.69 Å [InBr₆ octahedron, angles 87 to 96°]", "Sn": "6 Br at 2.98 Å [SnBr₆ octahedron, angles 77 to 96°]", "Br": "1 In at 2.69 Å, 1 Sn at 2.98 Å (In–Br–Sn 98°) and 1 Rb at 3.37 Å"}, "lowest_mixture_of_other_formulas": [{"formula": "RbSn2Br5", "space_group": "I4/mcm", "share_of_atoms": 0.444, "formation_energy_eV_per_atom": -1.161, "structure_is_from": "the Materials Project"}, {"formula": "InBr3", "space_group": "C2/m", "share_of_atoms": 0.296, "formation_energy_eV_per_atom": -1.007, "structure_is_from": "the Materials Project"}, {"formula": "Rb3In2Br9", "space_group": "P6_3/mmc", "share_of_atoms": 0.259, "formation_energy_eV_per_atom": -1.471, "structure_is_from": "Alexandria"}], "energy_above_that_mixture_meV_per_atom": 53}, "notes_on_the_results": {"notes": ["Through its 6 Br, In shares edges with 3 Sn. Through its 6 Br, Sn shares edges with 3 In. That count leaves out Rb.", "No moments survive from a start with parallel spins.", "The band gap is indirect, from a point near k = (0.67, −0.33, 0.23) to Γ. The least direct gap lies at a point near k = (0.17, 0, 0). Here k is in the reciprocal axes of the conventional cell."], "on_the_method": {"known_error": "On compounds with a large volume per atom in our tests, it missed measured formation enthalpies by 0.06 eV per atom and volumes by 1.7% on average. Its competing phases and elements may have used any of our builds. Put on one zero, their energies agreed within 0.13 meV per atom in nine of ten, but about one magnetic run in fifty ended in another state."}}, "run_times": {"relaxation_and_ground_state": ["The learned potential PET-MAD, first guess at the structure, which DFT may not use (9 atoms): 10 s on 4 vCPUs (AMD EPYC).", "r²SCAN+rVV10 single point, 2 runs (9 atoms, 3×3×3 k-mesh): 8 s and 25 s (spin-polarised) on 4 vCPUs (Intel Xeon).", "r²SCAN+rVV10 relaxation (9 atoms, 3×3×3 k-mesh, 7 steps): 33 s on 4 vCPUs (Intel Xeon).", "r²SCAN+rVV10 relaxation (9 atoms, 150 k-points, 2 steps): 7 s on 16 vCPUs (AMD EPYC).", "r²SCAN+rVV10 single point with band energies, 3 runs (9 atoms, 36 k-points): from 20 s (bands at 8 k-points) to 31 s (bands at 34 k-points) on 4 vCPUs (Intel Xeon), summing to 76 s.", "r²SCAN+rVV10+SOC single point with band energies (9 atoms, 3×3×3 k-mesh, bands at 11 k-points): 14 s on 16 vCPUs (Intel Xeon).", "Together these used 16 vCPU-minutes."]}}